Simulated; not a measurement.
{"formula": "Mg2Ge", "space_group": "Fm-3m", "property": "sound speeds, the Debye temperature, and rough estimates of the thermal conductivity", "method": {"name": "Christoffel's equation for sound, starting from the crystal as relaxed in MS2", "program": "VASP 6.6.1", "run_in": "MS2", "by_quantity": ["Debye temperature, longitudinal speed of sound, transverse speed of sound: MS2, from the elastic constants"], "in_general": "The elastic constants, from strained cells in the ground state's own method, give the speeds and the Debye temperature. Cahill's model gives the conductivity of a glass, and Slack's formula a rough one for the crystal, with no scattering calculated and the anharmonicity guessed from Poisson's ratio. In our test on 51 measured crystals, with r²SCAN's elastic constants, Slack's was typically off by a factor of 2.6, either way. The ground state's own program gives the stresses. Our own scripts fit the elastic constants to them, and apply the published formulas."}, "values": {"longitudinal_sound_speed_of_a_polycrystal_in_km/s": 6.14, "shear_sound_speed_of_a_polycrystal_in_km/s": 3.87, "Debye_mean_of_the_sound_speeds_in_km/s": 4.26, "highest_sound_speed_in_any_direction_in_km/s": 6.15, "lowest_sound_speed_in_any_direction_in_km/s": 3.86, "acoustic_impedance_of_a_polycrystal_in_MRayl": 19.3, "Debye_temperature_from_the_elastic_constants_in_K": 457, "least_lattice_thermal_conductivity_at_300_K_by_Cahill's_model_in_W/(m_K)": 0.89, "lattice_thermal_conductivity_at_300_K_by_Slack's_formula_in_W/(m_K)": 41.3}, "structure": {"cell": {"a": 6.349}, "sites": [["Mg", "8c", 0.25, 0.25, 0.25], ["Ge", "4a", 0, 0, 0]], "relaxed_in": "MS2", "starting_structure": "a measured one from the Crystallography Open Database"}, "notes_on_the_results": {"notes": ["Sound, from the elastic constants by VASP's MS2: in a polycrystal 6.14 km/s lengthwise and 3.87 in shear, from a bulk modulus of 55.8 GPa, a shear modulus of 47.2 GPa and a density of 3.15 g/cm³. Its acoustic impedance is 19.3 MRayl.", "The three waves' speeds in km/s are 6.15, 3.86 and 3.86 along a. Over all directions they range from 3.86 to 6.15.", "Debye temperature: 457 K, from a mean speed of 4.26 km/s, which is over the single crystal's directions and weights the slowest waves most.", "Cahill's model gives 0.89 W/(m K) at 300 K for the conductivity that its lattice would have as a glass, which is roughly the least that it could have.", "Slack's formula gives 41 W/(m K) at 300 K, for 3 atoms in the primitive cell and a Grüneisen parameter of 1.18, which is only guessed from Poisson's ratio, 0.17. No scattering of phonons was calculated."]}, "run_times": {"this_calculation": ["The learned potential PET-OMat, finite-difference Hessian to precondition DFT's relaxation, 2 runs (3 atoms): 10 to 11 s each on 4 vCPUs (Intel Xeon).", "VASP, MS2 relaxation in a fixed cell for the elastic constants, 2 runs (3 atoms, 17×17×17 k-mesh, 2 steps): 3.7 to 5.3 min each on 16 vCPUs.", "Together these used 2.4 vCPU-hours."]}}